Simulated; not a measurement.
{"material": "amorphous Al₀.₉Si₀.₁O₁.₅₅ on 4H-SiC", "family": "amorphous insulators on GaN and silicon carbide", "design": {"channel": "4H-SiC", "host": "Al", "guest": "Si", "share": 0.1, "nitrogen": 0}, "what": "one periodic stack of amorphous Al₀.₉Si₀.₁O₁.₅₅ and 4H-SiC(0001), with two interfaces", "formula": "Al40C120H24O80Si124", "method": "Quenched from the melt with the learned potential PET-MAD, and partly relaxed in r²SCAN with the channel's inner planes held. The barriers use this stack's line-up, HSE06 edges for the channel, and dielectric-dependent PBE0 edges for the vibrating glass. The channel is two mirrored halves, whose backs are capped with hydrogen and face each other across a gap.", "check_against_measurements": {"summary": "Barriers for holes were compared with 18 photoemission values from three groups, mostly of simple oxides on GaN. A change of insulator within one group's values was 0.63 eV off, against 1.03 eV for predicting no change, but among the metal oxides alone it was hardly better than predicting no change. Barriers for electrons failed the same check (1.6 eV off, no better than no change), and oxynitrides, the interface's own dipole and the other properties are unchecked.", "properties": {"barrier for holes": {"bar": "missed, with an error in a change of 0.63 eV, where 0.5 was allowed and predicting no change gives 1.03", "least_change_taken_as_resolved": "0.65 eV"}}, "failed": {"barrier for electrons": "an error in a change of 1.63 eV, against a bar of 0.50 and 1.60 for predicting no change"}}, "known_limit": "Against 12 measured cases on GaN and SiC, ten of this method's conduction edges were within about 0.8 eV, as often high as low. MgO's was about 3 eV too low, and that of an oxide of Al and Ti 1.5 eV too high. So a change in the barrier for electrons between insulators was no better than predicting none.", "caveats": ["By our own rule, a cell is partly crystallised if its cations' strongest Bragg peak is over half a perfect crystal's. Glassy ones have 0.15 to 0.4 of it, and some lie between.", "The hybrid's gaps of these glasses can miss those of real films by about 2 eV either way. Silica's is 9.9 eV against a measured 8.9 (Afanas'ev and Stesmans, 2000), and MgO's barriers on GaN are 2.3 eV for holes and 0.1 for electrons, against a measured 1.2 and 2.8 (Supardan and colleagues, 2019)."], "against_photoemission": "This very pair wasn't compared. In the check's Al₂O₃ on 4H-SiC, the insulator's conduction edge over the channel's valence edge is 0.82 eV below one group's measured value, and the barrier for holes is 0.71 eV above one group's measured value. This design may miss by another amount.", "quench_ps": 13.8, "partly_crystallised": false, "strongest_bragg_peak_of_the_cations": 0.219, "barriers_ev": {"electrons": -0.359, "holes": 4.724}, "r2scan_gap_at_one_k_point_ev": 2.018, "largest_force_left_ev_angstrom": 0.099, "structure_from_learned_potential": {"lattice_angstrom": [[9.228, 5.328, 0.0], [-9.228, 5.328, 0.0], [0.0, 0.0, 44.812]], "sites_fractional": [["Si", 0.001, 0.4999, 0.6105], ["Si", 0.1687, 0.8352, 0.6115], ["Si", 0.0003, 0.0025, 0.6129], ["Si", 0.1628, 0.331, 0.6121], ["Si", 0.3321, 0.6669, 0.6129], ["Si", 0.3332, 0.1681, 0.611], ["Si", 0.5024, 0.5076, 0.6127], ["Si", 0.6641, 0.8425, 0.6128], ["Si", 0.4954, 0.0006, 0.6113], ["Si", 0.6673, 0.3354, 0.6148], ["Si", 0.83, 0.6668, 0.6129], ["Si", 0.8334, 0.1682, 0.6102], ["C", 0.1675, 0.6687, 0.5976], ["C", 0.3325, 0.0017, 0.5964], ["C", 0.1667, 0.1669, 0.5975], ["C", 0.3324, 0.4999, 0.5989], ["C", 0.4964, 0.8349, 0.5977], ["C", 0.5019, 0.338, 0.5993], ["C", 0.6673, 0.6735, 0.5985], ["C", 0.8337, 0.0015, 0.5973], ["C", 0.6645, 0.1679, 0.5987], ["C", 0.8316, 0.5011, 0.5986], ["C", 0.9988, 0.833, 0.5995], ["C", 0.999, 0.3332, 0.5964], ["Si", 0.1672, 0.6673, 0.5556], ["Si", 0.3332, 1.0, 0.555], ["Si", 0.1665, 0.1666, 0.5556], ["Si", 0.3332, 0.4998, 0.5561], ["Si", 0.4992, 0.8335, 0.5556], ["Si", 0.5006, 0.3345, 0.5563], ["Si", 0.6669, 0.6682, 0.556], ["Si", 0.8335, 1.0, 0.5555], ["Si", 0.6661, 0.1671, 0.5559], ["Si", 0.8324, 0.4999, 0.556], ["Si", 0.9994, 0.8331, 0.5562], ["Si", 0.9999, 0.333, 0.555], ["C", 0.1667, 0.5, 0.5414], ["C", 0.3333, 0.8333, 0.5414], ["C", 0.1667, 1.0, 0.5414], ["C", 0.3333, 0.3333, 0.5414], ["C", 0.5, 0.6667, 0.5414], ["C", 0.5, 0.1667, 0.5414], ["C", 0.6667, 0.5, 0.5414], ["C", 0.8333, 0.8333, 0.5414], ["C", 0.6667, 1.0, 0.5414], ["C", 0.8333, 0.3333, 0.5414], ["C", 0.0, 0.6667, 0.5414], ["C", 0.0, 0.1667, 0.5414], ["Si", 0.1667, 0.5, 0.4992], ["Si", 0.3333, 0.8333, 0.4992], ["Si", 0.1667, 1.0, 0.4992], ["Si", 0.3333, 0.3333, 0.4992], ["Si", 0.5, 0.6667, 0.4992], ["Si", 0.5, 0.1667, 0.4992], ["Si", 0.6667, 0.5, 0.4992], ["Si", 0.8333, 0.8333, 0.4992], ["Si", 0.6667, 1.0, 0.4992], ["Si", 0.8333, 0.3333, 0.4992], ["Si", 0.0, 0.6667, 0.4992], ["Si", 0.0, 0.1667, 0.4992], ["C", 0.1667, 0.6667, 0.4851], ["C", 0.3333, 0.0, 0.4851], ["C", 0.1667, 0.1667, 0.4851], ["C", 0.3333, 0.5, 0.4851], ["C", 0.5, 0.8333, 0.4851], ["C", 0.5, 0.3333, 0.4851], ["C", 0.6667, 0.6667, 0.4851], ["C", 0.8333, 0.0, 0.4851], ["C", 0.6667, 0.1667, 0.4851], ["C", 0.8333, 0.5, 0.4851], ["C", 0.0, 0.8333, 0.4851], ["C", 0.0, 0.3333, 0.4851], ["Si", 0.1667, 0.6667, 0.443], ["Si", 0.3333, 0.0, 0.443], ["Si", 0.1667, 0.1667, 0.443], ["Si", 0.3333, 0.5, 0.443], ["Si", 0.5, 0.8333, 0.443], ["Si", 0.5, 0.3333, 0.443], ["Si", 0.6667, 0.6667, 0.443], ["Si", 0.8333, 0.0, 0.443], ["Si", 0.6667, 0.1667, 0.443], ["Si", 0.8333, 0.5, 0.443], ["Si", 0.0, 0.8333, 0.443], ["Si", 0.0, 0.3333, 0.443], ["C", 1.0, 0.5, 0.4291], ["C", 0.1667, 0.8333, 0.4291], ["C", 0.0, 0.0, 0.4291], ["C", 0.1667, 0.3333, 0.4291], ["C", 0.3333, 0.6667, 0.4291], ["C", 0.3333, 0.1667, 0.4291], ["C", 0.5, 0.5, 0.4291], ["C", 0.6667, 0.8333, 0.4291], ["C", 0.5, 1.0, 0.4291], ["C", 0.6667, 0.3333, 0.4291], ["C", 0.8333, 0.6667, 0.4291], ["C", 0.8333, 0.1667, 0.4291], ["Si", 1.0, 0.5, 0.3868], ["Si", 0.1667, 0.8333, 0.3868], ["Si", 0.0, 0.0, 0.3868], ["Si", 0.1667, 0.3333, 0.3868], ["Si", 0.3333, 0.6667, 0.3868], ["Si", 0.3333, 0.1667, 0.3868], ["Si", 0.5, 0.5, 0.3868], ["Si", 0.6667, 0.8333, 0.3868], ["Si", 0.5, 1.0, 0.3868], ["Si", 0.6667, 0.3333, 0.3868], ["Si", 0.8333, 0.6667, 0.3868], ["Si", 0.8333, 0.1667, 0.3868], ["C", 0.1667, 0.6667, 0.3727], ["C", 0.3333, 0.0, 0.3727], ["C", 0.1667, 0.1667, 0.3727], ["C", 0.3333, 0.5, 0.3727], ["C", 0.5, 0.8333, 0.3727], ["C", 0.5, 0.3333, 0.3727], ["C", 0.6667, 0.6667, 0.3727], ["C", 0.8333, 0.0, 0.3727], ["C", 0.6667, 0.1667, 0.3727], ["C", 0.8333, 0.5, 0.3727], ["C", 0.0, 0.8333, 0.3727], ["C", 0.0, 0.3333, 0.3727], ["H", 0.1667, 0.6667, 0.3488], ["H", 0.3333, 0.0, 0.3488], ["H", 0.1667, 0.1667, 0.3488], ["H", 0.3333, 0.5, 0.3488], ["H", 0.5, 0.8333, 0.3488], ["H", 0.5, 0.3333, 0.3488], ["H", 0.6667, 0.6667, 0.3488], ["H", 0.8333, 0.0, 0.3488], ["H", 0.6667, 0.1667, 0.3488], ["H", 0.8333, 0.5, 0.3488], ["H", 0.0, 0.8333, 0.3488], ["H", 0.0, 0.3333, 0.3488], ["Si", 0.0041, 0.5072, 0.0009], ["Si", 0.1725, 0.8383, 0.0004], ["Si", 0.0049, 0.0026, 0.9989], ["Si", 0.1691, 0.3353, 0.0025], ["Si", 0.3399, 0.679, 0.0011], ["Si", 0.3392, 0.1723, 0.9997], ["Si", 0.4974, 0.5023, 0.997], ["Si", 0.6677, 0.8328, 0.0001], ["Si", 0.5076, 0.0059, 0.9998], ["Si", 0.6725, 0.3388, 0.9993], ["Si", 0.8394, 0.6691, 0.9973], ["Si", 0.8366, 0.1706, 0.9981], ["C", 0.1703, 0.6719, 0.0144], ["C", 0.3389, 0.005, 0.0139], ["C", 0.1704, 0.1691, 0.0145], ["C", 0.3359, 0.5063, 0.0137], ["C", 0.5055, 0.8391, 0.0155], ["C", 0.5038, 0.3391, 0.0126], ["C", 0.6692, 0.6651, 0.012], ["C", 0.8372, 0.0035, 0.0123], ["C", 0.6726, 0.1723, 0.0135], ["C", 0.8372, 0.5047, 0.0138], ["C", 0.0029, 0.8354, 0.0134], ["C", 0.0012, 0.3365, 0.014], ["Si", 0.1672, 0.6677, 0.0565], ["Si", 0.3343, 0.0009, 0.056], ["Si", 0.1672, 0.1664, 0.0563], ["Si", 0.3345, 0.5015, 0.0561], ["Si", 0.501, 0.8344, 0.0566], ["Si", 0.5007, 0.3347, 0.0554], ["Si", 0.667, 0.6656, 0.0551], ["Si", 0.834, 0.0009, 0.0553], ["Si", 0.6679, 0.1675, 0.0558], ["Si", 0.8337, 0.5011, 0.0559], ["Si", 1.0, 0.8334, 0.0557], ["Si", 0.9993, 0.3334, 0.0562], ["C", 0.1667, 0.5, 0.0701], ["C", 0.3333, 0.8333, 0.0701], ["C", 0.1667, 1.0, 0.0701], ["C", 0.3333, 0.3333, 0.0701], ["C", 0.5, 0.6667, 0.0701], ["C", 0.5, 0.1667, 0.0701], ["C", 0.6667, 0.5, 0.0701], ["C", 0.8333, 0.8333, 0.0701], ["C", 0.6667, 1.0, 0.0701], ["C", 0.8333, 0.3333, 0.0701], ["C", 0.0, 0.6667, 0.0701], ["C", 0.0, 0.1667, 0.0701], ["Si", 0.1667, 0.5, 0.1124], ["Si", 0.3333, 0.8333, 0.1124], ["Si", 0.1667, 1.0, 0.1124], ["Si", 0.3333, 0.3333, 0.1124], ["Si", 0.5, 0.6667, 0.1124], ["Si", 0.5, 0.1667, 0.1124], ["Si", 0.6667, 0.5, 0.1124], ["Si", 0.8333, 0.8333, 0.1124], ["Si", 0.6667, 1.0, 0.1124], ["Si", 0.8333, 0.3333, 0.1124], ["Si", 0.0, 0.6667, 0.1124], ["Si", 0.0, 0.1667, 0.1124], ["C", 0.1667, 0.6667, 0.1264], ["C", 0.3333, 0.0, 0.1264], ["C", 0.1667, 0.1667, 0.1264], ["C", 0.3333, 0.5, 0.1264], ["C", 0.5, 0.8333, 0.1264], ["C", 0.5, 0.3333, 0.1264], ["C", 0.6667, 0.6667, 0.1264], ["C", 0.8333, 0.0, 0.1264], ["C", 0.6667, 0.1667, 0.1264], ["C", 0.8333, 0.5, 0.1264], ["C", 0.0, 0.8333, 0.1264], ["C", 0.0, 0.3333, 0.1264], ["Si", 0.1667, 0.6667, 0.1686], ["Si", 0.3333, 0.0, 0.1686], ["Si", 0.1667, 0.1667, 0.1686], ["Si", 0.3333, 0.5, 0.1686], ["Si", 0.5, 0.8333, 0.1686], ["Si", 0.5, 0.3333, 0.1686], ["Si", 0.6667, 0.6667, 0.1686], ["Si", 0.8333, 0.0, 0.1686], ["Si", 0.6667, 0.1667, 0.1686], ["Si", 0.8333, 0.5, 0.1686], ["Si", 0.0, 0.8333, 0.1686], ["Si", 0.0, 0.3333, 0.1686], ["C", 1.0, 0.5, 0.1825], ["C", 0.1667, 0.8333, 0.1825], ["C", 0.0, 0.0, 0.1825], ["C", 0.1667, 0.3333, 0.1825], ["C", 0.3333, 0.6667, 0.1825], ["C", 0.3333, 0.1667, 0.1825], ["C", 0.5, 0.5, 0.1825], ["C", 0.6667, 0.8333, 0.1825], ["C", 0.5, 1.0, 0.1825], ["C", 0.6667, 0.3333, 0.1825], ["C", 0.8333, 0.6667, 0.1825], ["C", 0.8333, 0.1667, 0.1825], ["Si", 1.0, 0.5, 0.2247], ["Si", 0.1667, 0.8333, 0.2247], ["Si", 0.0, 0.0, 0.2247], ["Si", 0.1667, 0.3333, 0.2247], ["Si", 0.3333, 0.6667, 0.2247], ["Si", 0.3333, 0.1667, 0.2247], ["Si", 0.5, 0.5, 0.2247], ["Si", 0.6667, 0.8333, 0.2247], ["Si", 0.5, 1.0, 0.2247], ["Si", 0.6667, 0.3333, 0.2247], ["Si", 0.8333, 0.6667, 0.2247], ["Si", 0.8333, 0.1667, 0.2247], ["C", 0.1667, 0.6667, 0.2388], ["C", 0.3333, 0.0, 0.2388], ["C", 0.1667, 0.1667, 0.2388], ["C", 0.3333, 0.5, 0.2388], ["C", 0.5, 0.8333, 0.2388], ["C", 0.5, 0.3333, 0.2388], ["C", 0.6667, 0.6667, 0.2388], ["C", 0.8333, 0.0, 0.2388], ["C", 0.6667, 0.1667, 0.2388], ["C", 0.8333, 0.5, 0.2388], ["C", 0.0, 0.8333, 0.2388], ["C", 0.0, 0.3333, 0.2388], ["H", 0.1667, 0.6667, 0.2627], ["H", 0.3333, 0.0, 0.2627], ["H", 0.1667, 0.1667, 0.2627], ["H", 0.3333, 0.5, 0.2627], ["H", 0.5, 0.8333, 0.2627], ["H", 0.5, 0.3333, 0.2627], ["H", 0.6667, 0.6667, 0.2627], ["H", 0.8333, 0.0, 0.2627], ["H", 0.6667, 0.1667, 0.2627], ["H", 0.8333, 0.5, 0.2627], ["H", 0.0, 0.8333, 0.2627], ["H", 0.0, 0.3333, 0.2627], ["Al", 0.5866, 0.2057, 0.875], ["O", 0.7008, 0.7145, 0.6992], ["O", 0.8355, 0.8096, 0.8461], ["O", 0.6977, 0.1942, 0.906], ["O", 0.3494, 0.6834, 0.7623], ["Al", 0.1275, 0.3766, 0.832], ["O", 0.3926, 0.1871, 0.8634], ["Al", 0.9204, 0.4739, 0.8707], ["O", 0.5695, 0.9844, 0.7543], ["O", 0.6139, 0.4614, 0.6969], ["Al", 0.6953, 0.3407, 0.6904], ["Al", 0.0017, 0.4418, 0.7745], ["O", 0.5362, 0.3333, 0.7855], ["O", 0.2997, 0.235, 0.8063], ["Si", 0.3059, 0.6608, 0.7984], ["O", 0.5297, 0.0214, 0.8609], ["Al", 0.0054, 0.2053, 0.7301], ["O", 0.3342, 0.6631, 0.6487], ["O", 0.7544, 0.3203, 0.8513], ["O", 0.9891, 0.5795, 0.7506], ["O", 0.884, 0.4757, 0.6967], ["O", 0.211, 0.5204, 0.9266], ["O", 0.8115, 0.6577, 0.6506], ["O", 0.4044, 0.8137, 0.9125], ["O", 0.1532, 0.2435, 0.8511], ["O", 0.9204, 0.073, 0.8889], ["O", 0.9842, 0.3226, 0.8068], ["Al", 0.3957, 0.8535, 0.7396], ["Al", 0.3076, 0.433, 0.9392], ["Al", 0.5445, 0.8971, 0.8862], ["Si", 0.6667, 0.5959, 0.671], ["O", 0.1811, 0.8476, 0.9633], ["O", 0.399, 0.5633, 0.7094], ["Al", 0.1872, 0.9962, 0.7262], ["O", 0.1936, 0.8565, 0.6482], ["O", 0.0165, 0.5147, 0.9639], ["Al", 0.6837, 0.1463, 0.7327], ["O", 0.0255, 0.0025, 0.9627], ["O", 0.7111, 0.591, 0.7556], ["Al", 0.0257, 0.4482, 0.6807], ["O", 0.8585, 0.1929, 0.9608], ["Al", 0.9883, 0.1591, 0.6661], ["O", 0.9645, 0.7774, 0.793], ["Al", 0.9202, 0.6638, 0.9259], ["O", 0.0105, 0.4959, 0.6458], ["Al", 0.2371, 0.6981, 0.9328], ["O", 0.3097, 0.1229, 0.7535], ["O", 0.2203, 0.0277, 0.9104], ["Al", 0.5678, 0.5623, 0.725], ["Al", 0.2399, 0.1402, 0.8417], ["O", 0.7058, 0.8346, 0.7973], ["Al", 0.7982, 0.7621, 0.7744], ["O", 0.3529, 0.7145, 0.9648], ["Al", 0.4411, 0.4383, 0.7975], ["Si", 0.3296, 0.0047, 0.6625], ["O", 0.114, 0.3871, 0.7516], ["Al", 0.3533, 0.2137, 0.9014], ["O", 0.0184, 0.2929, 0.6963], ["O", 0.1609, 0.6113, 0.7002], ["O", 0.4635, 0.4905, 0.9606], ["O", 0.4171, 0.8002, 0.8169], ["Al", 0.7999, 0.2704, 0.8163], ["O", 0.137, 0.628, 0.7969], ["O", 0.6742, 0.9443, 0.9155], ["O", 0.329, 0.1649, 0.963], ["Al", 0.013, 0.645, 0.7126], ["Al", 0.0772, 0.2603, 0.887], ["O", 0.2312, 0.8539, 0.7501], ["Al", 0.6951, 0.337, 0.9263], ["O", 0.8179, 0.3943, 0.7876], ["O", 0.8053, 0.8881, 0.7486], ["O", 0.5408, 0.2994, 0.9057], ["O", 0.0007, 0.015, 0.649], ["O", 0.9781, 0.6421, 0.853], ["Al", 0.3472, 0.6752, 0.6864], ["O", 0.6279, 0.8142, 0.8662], ["O", 0.6487, 0.8222, 0.9645], ["Al", 0.6995, 0.4195, 0.7642], ["O", 0.8441, 0.4901, 0.9072], ["Al", 0.5073, 0.99, 0.8212], ["O", 0.005, 0.8129, 0.7164], ["O", 0.6528, 0.8653, 0.6485], ["O", 0.1061, 0.7282, 0.9118], ["O", 0.8334, 0.1605, 0.6473], ["Al", 0.1053, 0.8689, 0.8894], ["Al", 0.9745, 0.7807, 0.8342], ["Al", 0.2984, 0.512, 0.7426], ["O", 0.6688, 0.3028, 0.7346], ["O", 0.2572, 0.3074, 0.9079], ["O", 0.5256, 0.5351, 0.6495], ["O", 0.4038, 0.0569, 0.805], ["Al", 0.821, 0.8841, 0.8828], ["O", 0.4477, 0.8398, 0.7042], ["Al", 0.688, 0.0171, 0.6711], ["O", 0.9766, 0.2932, 0.9138], ["Al", 0.0866, 0.7341, 0.7728], ["O", 0.0548, 0.4142, 0.8638], ["O", 0.4314, 0.4806, 0.7589], ["Al", 0.656, 0.7436, 0.8324], ["Al", 0.1812, 0.0056, 0.9497], ["O", 0.8371, 0.02, 0.6934], ["O", 0.3067, 0.0112, 0.6976], ["O", 0.1272, 0.943, 0.8507], ["Al", 0.5305, 0.8634, 0.9459], ["O", 0.4801, 0.0036, 0.6493], ["O", 0.5643, 0.5654, 0.8217], ["Al", 0.8773, 0.894, 0.7114], ["O", 0.6698, 0.3376, 0.651], ["O", 0.523, 0.0059, 0.9637], ["Al", 0.8139, 0.127, 0.9199], ["O", 0.841, 0.1562, 0.7512], ["Si", 0.3865, 0.1721, 0.7846], ["Al", 0.0389, 0.379, 0.9473], ["O", 0.6732, 0.1511, 0.6941], ["O", 0.6904, 0.0829, 0.8071], ["O", 0.1619, 0.3338, 0.9654], ["O", 0.2873, 0.5053, 0.8106], ["O", 0.9196, 0.8063, 0.9019], ["O", 0.6835, 0.346, 0.9635], ["O", 0.3359, 0.1476, 0.6475], ["Al", 0.7265, 0.9836, 0.7726], ["O", 0.0634, 0.0741, 0.7242], ["O", 0.1389, 0.3114, 0.6478], ["O", 0.8532, 0.6661, 0.9608]]}, "structure_after_r2scan": {"lattice_angstrom": [[9.228, 5.328, 0.0], [-9.228, 5.328, 0.0], [0.0, 0.0, 44.812]], "sites_fractional": [["Si", 0.9996, 0.4975, 0.6105], ["Si", 0.1666, 0.8322, 0.6111], ["Si", 0.9995, 0.9994, 0.6123], ["Si", 0.1617, 0.3288, 0.6119], ["Si", 0.3307, 0.6639, 0.6126], ["Si", 0.3316, 0.1651, 0.611], ["Si", 0.5009, 0.504, 0.6124], ["Si", 0.663, 0.8388, 0.6125], ["Si", 0.4934, 0.9975, 0.6111], ["Si", 0.6659, 0.3317, 0.6145], ["Si", 0.8285, 0.6635, 0.6127], ["Si", 0.8324, 0.1654, 0.61], ["C", 0.166, 0.666, 0.5977], ["C", 0.3309, 0.9993, 0.5964], ["C", 0.1661, 0.165, 0.5975], ["C", 0.3314, 0.4975, 0.5988], ["C", 0.4951, 0.8322, 0.5978], ["C", 0.5004, 0.3349, 0.5994], ["C", 0.6661, 0.6706, 0.5985], ["C", 0.8327, 0.999, 0.5972], ["C", 0.6634, 0.1649, 0.5988], ["C", 0.8304, 0.4983, 0.5987], ["C", 0.997, 0.8301, 0.5993], ["C", 0.9977, 0.3311, 0.5965], ["Si", 0.167, 0.6669, 0.5555], ["Si", 0.333, 0.9996, 0.5549], ["Si", 0.1665, 0.1664, 0.5555], ["Si", 0.333, 0.4992, 0.556], ["Si", 0.4989, 0.8331, 0.5556], ["Si", 0.5003, 0.3339, 0.5562], ["Si", 0.6668, 0.6679, 0.5559], ["Si", 0.8333, 0.9995, 0.5554], ["Si", 0.6659, 0.1665, 0.5558], ["Si", 0.8323, 0.4995, 0.556], ["Si", 0.9991, 0.8325, 0.556], ["Si", 0.9996, 0.3326, 0.555], ["C", 0.1667, 0.5, 0.5414], ["C", 0.3333, 0.8333, 0.5414], ["C", 0.1667, 1.0, 0.5414], ["C", 0.3333, 0.3333, 0.5414], ["C", 0.5, 0.6667, 0.5414], ["C", 0.5, 0.1667, 0.5414], ["C", 0.6667, 0.5, 0.5414], ["C", 0.8333, 0.8333, 0.5414], ["C", 0.6667, 1.0, 0.5414], ["C", 0.8333, 0.3333, 0.5414], ["C", 0.0, 0.6667, 0.5414], ["C", 0.0, 0.1667, 0.5414], ["Si", 0.1667, 0.5, 0.4992], ["Si", 0.3333, 0.8333, 0.4992], ["Si", 0.1667, 1.0, 0.4992], ["Si", 0.3333, 0.3333, 0.4992], ["Si", 0.5, 0.6667, 0.4992], ["Si", 0.5, 0.1667, 0.4992], ["Si", 0.6667, 0.5, 0.4992], ["Si", 0.8333, 0.8333, 0.4992], ["Si", 0.6667, 1.0, 0.4992], ["Si", 0.8333, 0.3333, 0.4992], ["Si", 0.0, 0.6667, 0.4992], ["Si", 0.0, 0.1667, 0.4992], ["C", 0.1667, 0.6667, 0.4851], ["C", 0.3333, 0.0, 0.4851], ["C", 0.1667, 0.1667, 0.4851], ["C", 0.3333, 0.5, 0.4851], ["C", 0.5, 0.8333, 0.4851], ["C", 0.5, 0.3333, 0.4851], ["C", 0.6667, 0.6667, 0.4851], ["C", 0.8333, 0.0, 0.4851], ["C", 0.6667, 0.1667, 0.4851], ["C", 0.8333, 0.5, 0.4851], ["C", 0.0, 0.8333, 0.4851], ["C", 0.0, 0.3333, 0.4851], ["Si", 0.1667, 0.6667, 0.443], ["Si", 0.3333, 0.0, 0.443], ["Si", 0.1667, 0.1667, 0.443], ["Si", 0.3333, 0.5, 0.443], ["Si", 0.5, 0.8333, 0.443], ["Si", 0.5, 0.3333, 0.443], ["Si", 0.6667, 0.6667, 0.443], ["Si", 0.8333, 0.0, 0.443], ["Si", 0.6667, 0.1667, 0.443], ["Si", 0.8333, 0.5, 0.443], ["Si", 0.0, 0.8333, 0.443], ["Si", 0.0, 0.3333, 0.443], ["C", 1.0, 0.5, 0.4291], ["C", 0.1667, 0.8333, 0.4291], ["C", 0.0, 0.0, 0.4291], ["C", 0.1667, 0.3333, 0.4291], ["C", 0.3333, 0.6667, 0.4291], ["C", 0.3333, 0.1667, 0.4291], ["C", 0.5, 0.5, 0.4291], ["C", 0.6667, 0.8333, 0.4291], ["C", 0.5, 1.0, 0.4291], ["C", 0.6667, 0.3333, 0.4291], ["C", 0.8333, 0.6667, 0.4291], ["C", 0.8333, 0.1667, 0.4291], ["Si", 1.0, 0.5, 0.3868], ["Si", 0.1667, 0.8333, 0.3868], ["Si", 0.0, 0.0, 0.3868], ["Si", 0.1667, 0.3333, 0.3868], ["Si", 0.3333, 0.6667, 0.3868], ["Si", 0.3333, 0.1667, 0.3868], ["Si", 0.5, 0.5, 0.3868], ["Si", 0.6667, 0.8333, 0.3868], ["Si", 0.5, 1.0, 0.3868], ["Si", 0.6667, 0.3333, 0.3868], ["Si", 0.8333, 0.6667, 0.3868], ["Si", 0.8333, 0.1667, 0.3868], ["C", 0.1667, 0.6667, 0.3727], ["C", 0.3333, 0.0, 0.3727], ["C", 0.1667, 0.1667, 0.3727], ["C", 0.3333, 0.5, 0.3727], ["C", 0.5, 0.8333, 0.3727], ["C", 0.5, 0.3333, 0.3727], ["C", 0.6667, 0.6667, 0.3727], ["C", 0.8333, 0.0, 0.3727], ["C", 0.6667, 0.1667, 0.3727], ["C", 0.8333, 0.5, 0.3727], ["C", 0.0, 0.8333, 0.3727], ["C", 0.0, 0.3333, 0.3727], ["H", 0.1667, 0.6667, 0.3488], ["H", 0.3333, 0.0, 0.3488], ["H", 0.1667, 0.1667, 0.3488], ["H", 0.3333, 0.5, 0.3488], ["H", 0.5, 0.8333, 0.3488], ["H", 0.5, 0.3333, 0.3488], ["H", 0.6667, 0.6667, 0.3488], ["H", 0.8333, 0.0, 0.3488], ["H", 0.6667, 0.1667, 0.3488], ["H", 0.8333, 0.5, 0.3488], ["H", 0.0, 0.8333, 0.3488], ["H", 0.0, 0.3333, 0.3488], ["Si", 0.0025, 0.5045, 0.0007], ["Si", 0.1704, 0.8352, 0.0006], ["Si", 0.0025, 0.9997, 0.9991], ["Si", 0.167, 0.3323, 0.0025], ["Si", 0.3374, 0.6752, 0.0014], ["Si", 0.3372, 0.1695, 0.9995], ["Si", 0.4953, 0.4995, 0.9968], ["Si", 0.6656, 0.8299, 0.0001], ["Si", 0.5053, 0.0028, 0.9998], ["Si", 0.6701, 0.3357, 0.9993], ["Si", 0.8369, 0.666, 0.9974], ["Si", 0.8342, 0.1674, 0.9985], ["C", 0.1682, 0.6691, 0.0144], ["C", 0.3372, 0.0026, 0.0137], ["C", 0.1688, 0.1669, 0.0143], ["C", 0.3338, 0.5034, 0.0135], ["C", 0.5034, 0.8363, 0.0154], ["C", 0.5021, 0.3366, 0.0124], ["C", 0.6674, 0.6629, 0.0119], ["C", 0.835, 0.0006, 0.0123], ["C", 0.6703, 0.1695, 0.0134], ["C", 0.8355, 0.5017, 0.0135], ["C", 0.0009, 0.8327, 0.0134], ["C", 0.9997, 0.3341, 0.0138], ["Si", 0.1667, 0.6673, 0.0565], ["Si", 0.3342, 0.0006, 0.056], ["Si", 0.167, 0.1661, 0.0563], ["Si", 0.3342, 0.5011, 0.0561], ["Si", 0.5006, 0.8341, 0.0566], ["Si", 0.5004, 0.3342, 0.0554], ["Si", 0.6667, 0.665, 0.0551], ["Si", 0.8336, 0.0003, 0.0554], ["Si", 0.6675, 0.167, 0.0558], ["Si", 0.8336, 0.5006, 0.0558], ["Si", 0.9996, 0.8328, 0.0557], ["Si", 0.9991, 0.3331, 0.0562], ["C", 0.1667, 0.5, 0.0701], ["C", 0.3333, 0.8333, 0.0701], ["C", 0.1667, 1.0, 0.0701], ["C", 0.3333, 0.3333, 0.0701], ["C", 0.5, 0.6667, 0.0701], ["C", 0.5, 0.1667, 0.0701], ["C", 0.6667, 0.5, 0.0701], ["C", 0.8333, 0.8333, 0.0701], ["C", 0.6667, 1.0, 0.0701], ["C", 0.8333, 0.3333, 0.0701], ["C", 0.0, 0.6667, 0.0701], ["C", 0.0, 0.1667, 0.0701], ["Si", 0.1667, 0.5, 0.1124], ["Si", 0.3333, 0.8333, 0.1124], ["Si", 0.1667, 1.0, 0.1124], ["Si", 0.3333, 0.3333, 0.1124], ["Si", 0.5, 0.6667, 0.1124], ["Si", 0.5, 0.1667, 0.1124], ["Si", 0.6667, 0.5, 0.1124], ["Si", 0.8333, 0.8333, 0.1124], ["Si", 0.6667, 1.0, 0.1124], ["Si", 0.8333, 0.3333, 0.1124], ["Si", 0.0, 0.6667, 0.1124], ["Si", 0.0, 0.1667, 0.1124], ["C", 0.1667, 0.6667, 0.1264], ["C", 0.3333, 0.0, 0.1264], ["C", 0.1667, 0.1667, 0.1264], ["C", 0.3333, 0.5, 0.1264], ["C", 0.5, 0.8333, 0.1264], ["C", 0.5, 0.3333, 0.1264], ["C", 0.6667, 0.6667, 0.1264], ["C", 0.8333, 0.0, 0.1264], ["C", 0.6667, 0.1667, 0.1264], ["C", 0.8333, 0.5, 0.1264], ["C", 0.0, 0.8333, 0.1264], ["C", 0.0, 0.3333, 0.1264], ["Si", 0.1667, 0.6667, 0.1686], ["Si", 0.3333, 0.0, 0.1686], ["Si", 0.1667, 0.1667, 0.1686], ["Si", 0.3333, 0.5, 0.1686], ["Si", 0.5, 0.8333, 0.1686], ["Si", 0.5, 0.3333, 0.1686], ["Si", 0.6667, 0.6667, 0.1686], ["Si", 0.8333, 0.0, 0.1686], ["Si", 0.6667, 0.1667, 0.1686], ["Si", 0.8333, 0.5, 0.1686], ["Si", 0.0, 0.8333, 0.1686], ["Si", 0.0, 0.3333, 0.1686], ["C", 1.0, 0.5, 0.1825], ["C", 0.1667, 0.8333, 0.1825], ["C", 0.0, 0.0, 0.1825], ["C", 0.1667, 0.3333, 0.1825], ["C", 0.3333, 0.6667, 0.1825], ["C", 0.3333, 0.1667, 0.1825], ["C", 0.5, 0.5, 0.1825], ["C", 0.6667, 0.8333, 0.1825], ["C", 0.5, 1.0, 0.1825], ["C", 0.6667, 0.3333, 0.1825], ["C", 0.8333, 0.6667, 0.1825], ["C", 0.8333, 0.1667, 0.1825], ["Si", 1.0, 0.5, 0.2247], ["Si", 0.1667, 0.8333, 0.2247], ["Si", 0.0, 0.0, 0.2247], ["Si", 0.1667, 0.3333, 0.2247], ["Si", 0.3333, 0.6667, 0.2247], ["Si", 0.3333, 0.1667, 0.2247], ["Si", 0.5, 0.5, 0.2247], ["Si", 0.6667, 0.8333, 0.2247], ["Si", 0.5, 1.0, 0.2247], ["Si", 0.6667, 0.3333, 0.2247], ["Si", 0.8333, 0.6667, 0.2247], ["Si", 0.8333, 0.1667, 0.2247], ["C", 0.1667, 0.6667, 0.2388], ["C", 0.3333, 0.0, 0.2388], ["C", 0.1667, 0.1667, 0.2388], ["C", 0.3333, 0.5, 0.2388], ["C", 0.5, 0.8333, 0.2388], ["C", 0.5, 0.3333, 0.2388], ["C", 0.6667, 0.6667, 0.2388], ["C", 0.8333, 0.0, 0.2388], ["C", 0.6667, 0.1667, 0.2388], ["C", 0.8333, 0.5, 0.2388], ["C", 0.0, 0.8333, 0.2388], ["C", 0.0, 0.3333, 0.2388], ["H", 0.1667, 0.6667, 0.2627], ["H", 0.3333, 0.0, 0.2627], ["H", 0.1667, 0.1667, 0.2627], ["H", 0.3333, 0.5, 0.2627], ["H", 0.5, 0.8333, 0.2627], ["H", 0.5, 0.3333, 0.2627], ["H", 0.6667, 0.6667, 0.2627], ["H", 0.8333, 0.0, 0.2627], ["H", 0.6667, 0.1667, 0.2627], ["H", 0.8333, 0.5, 0.2627], ["H", 0.0, 0.8333, 0.2627], ["H", 0.0, 0.3333, 0.2627], ["Al", 0.5783, 0.1906, 0.8751], ["O", 0.6952, 0.7017, 0.6994], ["O", 0.8263, 0.7926, 0.8466], ["O", 0.691, 0.1816, 0.9061], ["O", 0.3418, 0.6641, 0.7622], ["Al", 0.1174, 0.3567, 0.8315], ["O", 0.3848, 0.1715, 0.8636], ["Al", 0.9112, 0.4563, 0.8706], ["O", 0.5608, 0.9677, 0.7544], ["O", 0.6093, 0.4495, 0.6965], ["Al", 0.6895, 0.3274, 0.6899], ["Al", 0.9915, 0.4213, 0.7741], ["O", 0.5276, 0.316, 0.7851], ["O", 0.2926, 0.2177, 0.8065], ["Si", 0.2968, 0.6411, 0.7982], ["O", 0.5207, 0.0057, 0.8609], ["Al", 0.9945, 0.1866, 0.7295], ["O", 0.3314, 0.6571, 0.6486], ["O", 0.745, 0.3034, 0.851], ["O", 0.9801, 0.5614, 0.7506], ["O", 0.8783, 0.459, 0.6967], ["O", 0.2065, 0.513, 0.9259], ["O", 0.8083, 0.651, 0.6505], ["O", 0.3983, 0.8049, 0.9129], ["O", 0.1438, 0.225, 0.8509], ["O", 0.9141, 0.0598, 0.8886], ["O", 0.9747, 0.3025, 0.8063], ["Al", 0.3864, 0.8355, 0.7403], ["Al", 0.3029, 0.4262, 0.9391], ["Al", 0.5379, 0.8844, 0.8866], ["Si", 0.6632, 0.5857, 0.6708], ["O", 0.1784, 0.843, 0.9633], ["O", 0.3919, 0.5484, 0.709], ["Al", 0.1799, 0.9806, 0.7263], ["O", 0.1892, 0.8517, 0.6479], ["O", 0.0169, 0.5108, 0.9634], ["Al", 0.6734, 0.1298, 0.7326], ["O", 0.0221, 0.9987, 0.9628], ["O", 0.7019, 0.5742, 0.7556], ["Al", 0.0208, 0.4344, 0.68], ["O", 0.855, 0.1879, 0.9609], ["Al", 0.9891, 0.1527, 0.6655], ["O", 0.9537, 0.7583, 0.7932], ["Al", 0.9133, 0.6514, 0.9262], ["O", 0.0077, 0.4914, 0.6459], ["Al", 0.2301, 0.6889, 0.9333], ["O", 0.2998, 0.1046, 0.754], ["O", 0.212, 0.02, 0.9105], ["Al", 0.5591, 0.5459, 0.7246], ["Al", 0.2319, 0.123, 0.8419], ["O", 0.701, 0.8219, 0.7976], ["Al", 0.7881, 0.7451, 0.7745], ["O", 0.348, 0.7077, 0.9648], ["Al", 0.433, 0.4217, 0.7968], ["Si", 0.3249, 0.9986, 0.6622], ["O", 0.1048, 0.3693, 0.7513], ["Al", 0.348, 0.2046, 0.9017], ["O", 0.015, 0.2806, 0.6963], ["O", 0.1544, 0.5952, 0.7005], ["O", 0.4598, 0.486, 0.9603], ["O", 0.4088, 0.7812, 0.8165], ["Al", 0.7913, 0.2523, 0.8162], ["O", 0.1281, 0.6081, 0.7966], ["O", 0.6689, 0.9333, 0.9155], ["O", 0.3255, 0.1593, 0.9627], ["Al", 0.006, 0.6279, 0.7127], ["Al", 0.0699, 0.2469, 0.8869], ["O", 0.2223, 0.8348, 0.7506], ["Al", 0.6883, 0.3243, 0.9265], ["O", 0.8082, 0.3744, 0.7872], ["O", 0.7953, 0.8709, 0.7485], ["O", 0.5354, 0.2882, 0.9053], ["O", 0.0007, 0.01, 0.6485], ["O", 0.9682, 0.6219, 0.8524], ["Al", 0.3415, 0.6625, 0.6861], ["O", 0.6198, 0.8002, 0.8663], ["O", 0.645, 0.8174, 0.9646], ["Al", 0.6911, 0.4028, 0.764], ["O", 0.8375, 0.4775, 0.9071], ["Al", 0.4985, 0.9713, 0.8213], ["O", 0.9982, 0.7961, 0.7168], ["O", 0.6527, 0.8596, 0.6484], ["O", 0.0996, 0.719, 0.9119], ["O", 0.8338, 0.1553, 0.6474], ["Al", 0.0976, 0.8599, 0.8901], ["Al", 0.964, 0.7619, 0.8346], ["Al", 0.2889, 0.4932, 0.7419], ["O", 0.6586, 0.2867, 0.7341], ["O", 0.2531, 0.3005, 0.9074], ["O", 0.5225, 0.5272, 0.6495], ["O", 0.3963, 0.0395, 0.805], ["Al", 0.8127, 0.8709, 0.8829], ["O", 0.4383, 0.8239, 0.7049], ["Al", 0.6908, 0.0105, 0.6707], ["O", 0.9711, 0.2818, 0.9137], ["Al", 0.0765, 0.715, 0.7731], ["O", 0.0443, 0.3947, 0.8631], ["O", 0.4216, 0.4607, 0.758], ["Al", 0.6476, 0.7286, 0.8326], ["Al", 0.1766, 0.9999, 0.95], ["O", 0.837, 0.0103, 0.6935], ["O", 0.3011, 0.0017, 0.6975], ["O", 0.118, 0.9261, 0.8509], ["Al", 0.5243, 0.8554, 0.9464], ["O", 0.4752, 0.9983, 0.6492], ["O", 0.5572, 0.5525, 0.8202], ["Al", 0.8706, 0.8796, 0.7116], ["O", 0.6672, 0.3302, 0.6508], ["O", 0.5198, 0.0005, 0.9636], ["Al", 0.8083, 0.1161, 0.9205], ["O", 0.8313, 0.1393, 0.7509], ["Si", 0.3787, 0.1547, 0.7848], ["Al", 0.0333, 0.3708, 0.9471], ["O", 0.6686, 0.138, 0.694], ["O", 0.6811, 0.0653, 0.8071], ["O", 0.158, 0.3287, 0.9652], ["O", 0.2773, 0.4849, 0.8101], ["O", 0.9107, 0.7927, 0.9018], ["O", 0.6786, 0.3398, 0.9633], ["O", 0.3323, 0.1427, 0.6476], ["Al", 0.7175, 0.9677, 0.7727], ["O", 0.056, 0.0575, 0.7249], ["O", 0.1368, 0.3085, 0.6477], ["O", 0.8488, 0.6597, 0.9608]]}, "definitions": "The barrier for holes is the channel's valence edge less the insulator's, and that for electrons is the insulator's conduction edge less the channel's. By our own rule, the glass's valence edge passes over one filled level for every 20 anions, which in oxides usually puts it 0.2 to 0.7 eV under the highest, and with nitrogen can put it further. Its conduction edge passes over up to as many empty levels that are spread over fewer than ten atoms.", "run_times": ["r²SCAN and HSE06 on the channel's crystal (8 atoms): 8 s on 16 vCPUs (Intel Xeon).", "melt, quench and vibrations of the glass with PET-MAD, 6 runs (125 atoms): 2,697 to 4,099 s each on 4 vCPUs (AMD EPYC).", "r²SCAN relaxation of the glass in the DFT code, 6 runs (125 atoms): 99 to 333 s each on 16 vCPUs (AMD EPYC, Intel Xeon).", "levels of the glass in the DFT code, once with HSE06 and twice with dielectric-dependent PBE0, 6 runs (125 atoms): 133 to 356 s each on 16 vCPUs (AMD EPYC, Intel Xeon).", "melt and quench of the insulator on the channel with PET-MAD, 10 runs (292 atoms): 737 to 6,252 s each on 16 vCPUs (AMD EPYC, Intel Xeon).", "r²SCAN relaxation of the stack in the DFT code, 10 runs (388 atoms): 120 to 407 s each on 16 vCPUs (AMD EPYC, Intel Xeon)."]}